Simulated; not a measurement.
{"material": "amorphous Si₅₅Ge₄₅ oxide", "family": "silicate glasses and oxynitrides", "design": {"base": "Si", "second": "Ge", "second_percent": 45, "third": null, "third_percent": 0, "fourth": null, "fourth_percent": 0, "nitrogen": 0}, "nominal_atomic_percent": {"Ge": 15.0, "O": 66.67, "Si": 18.33}, "method": "One cell of this glass, which learned potentials quenched from the melt and DFT then relaxed. One cell's values scatter about the glass's. Springs kept the hot anions from pairing. So fast a quench leaves more disorder than a real glass has, and the composition may really crystallise or unmix. VASP then calculated the cells in r²SCAN+rVV10 at one k-point, without spin. A cell counts as relaxed if no force is over 0.15 eV/Å. A learned potential proposes how the ions follow a strain or a field, and directions in which it slides are pinned. That can leave one cell's modulus a fifth too high. The moduli are Voigt's averages, an upper bound. Neighbours are counted within 1.32 times the cation's usual distance to its three nearest anions, and their means are over the cations. The mean bond length averages each kind of bond's median. The formation energy is from the elements' crystals and molecules, whose runs had their own cutoff and k-meshes, with no correction. The electrons' responses are plain r²SCAN's. The spectrum is of independent electrons on a finer mesh, with the empty bands raised by HSE06's shift. Tauc's line is fitted where α is 30,000 to 200,000 per cm, and no gap is given where it ends well below the cells' lowest transitions. The index is at 633 nm, from ε∞ in a finite field, with that spectrum's dispersion.", "check_against_measurements": {"summary": "Against measurements on dense films and bulk glasses of oxides and oxynitrides, this method's mean error, and its root-mean-square error in a change, were: density 1% low and 5% (45 cases); Young's modulus 18% low and 21% (29 cases); index 1% high and 3% (34 cases); dielectric constant κ 3% low and 37% (76 cases); Tauc gap 13% low and 23% (31 cases, and 1 with no value). Over amorphous materials of all sorts, they were 1% high and 2% for 50 bond lengths, and 1% high and 13% for 53 coordination numbers. No formation energy or thermal conductivity was compared.", "properties": {"density": {"bar": "met", "least_change_taken_as_resolved": "12%"}, "Young's modulus": {"bar": "missed, with an error in a change of 21% (23% among films), against a bar of 11% and 64% for predicting no change", "least_change_taken_as_resolved": "26%"}, "refractive index": {"bar": "missed, with an error in a change of 4.1% among films, against a bar of 3.5% and 19% for predicting no change", "least_change_taken_as_resolved": "7%"}, "dielectric constant κ": {"bar": "missed, with an error in a change of 37% (45% among films), against a bar of 15% and 90% for predicting no change", "least_change_taken_as_resolved": "57%"}, "Tauc gap": {"bar": "missed, with an error in a change of 23%, against a bar of 9% and 39% for predicting no change", "least_change_taken_as_resolved": "26%"}, "mean bond length": {"bar": "missed, with an error in a change of 2.7% among films, against a bar of 2% and 22% for predicting no change", "least_change_taken_as_resolved": "4%"}, "mean coordination number": {"bar": "missed, with an error in a change of 13% (15% among films), against a bar of 10% and 69% for predicting no change", "least_change_taken_as_resolved": "17%"}}}, "atoms_in_the_cell": {"Ge": 15, "O": 66, "Si": 18}, "density_g_per_cm3": 2.736, "youngs_modulus_gpa": 55.886, "mean_coordination": 4.0, "mean_bond_length_angstrom": 1.673, "formation_energy_ev_per_atom": -2.43, "static_dielectric_constant": 4.215, "refractive_index": 1.504, "tauc_gap_ev": 6.179, "bulk_modulus_gpa": 34.566, "shear_modulus_gpa": 22.708, "electronic_dielectric_constant": 2.232, "hse06_gap_between_levels_at_gamma_ev": 5.985, "failures": [], "structure_from_the_learned_potential": {"cubic_cell_side_angstrom": 11.753, "positions_angstrom": {"Ge": [[6.962, 9.917, 8.265], [3.074, 6.886, 8.979], [2.814, 4.194, 0.312], [6.304, 9.276, 5.282], [2.878, 9.005, 1.536], [7.134, 2.363, 2.202], [8.446, 5.567, 11.009], [0.704, 2.07, 0.983], [11.685, 0.201, 8.706], [1.292, 6.874, 11.622], [9.355, 2.621, 11.458], [7.756, 2.21, 6.251], [8.557, 7.666, 1.604], [1.203, 11.014, 11.7], [4.815, 4.367, 2.679]], "O": [[4.673, 3.882, 4.333], [11.367, 7.296, 11.734], [1.705, 0.762, 6.028], [7.339, 11.445, 8.979], [8.355, 1.808, 7.821], [1.448, 9.918, 5.377], [6.888, 8.075, 1.717], [0.046, 1.726, 7.81], [10.091, 3.636, 3.453], [5.257, 9.612, 8.442], [0.093, 2.675, 5.184], [7.454, 3.241, 3.663], [0.903, 0.084, 10.176], [11.37, 9.715, 3.466], [2.302, 5.437, 8.402], [10.986, 2.136, 0.041], [9.406, 4.165, 10.673], [0.629, 2.792, 2.555], [5.511, 5.985, 2.64], [9.16, 6.689, 9.92], [1.112, 7.615, 4.161], [4.711, 8.982, 5.885], [5.075, 6.823, 0.201], [10.244, 7.9, 7.839], [7.888, 8.697, 9.051], [8.918, 10.633, 3.71], [4.225, 4.476, 11.071], [11.715, 9.877, 0.357], [5.596, 3.071, 1.744], [10.376, 9.068, 10.007], [2.064, 7.578, 10.222], [3.146, 8.106, 7.76], [9.984, 11.705, 8.913], [4.171, 4.554, 6.795], [7.361, 9.844, 6.566], [1.42, 5.151, 11.614], [2.157, 9.759, 2.911], [8.532, 6.771, 6.364], [2.722, 10.123, 0.168], [2.098, 7.467, 1.282], [4.719, 6.48, 9.423], [1.992, 5.764, 5.84], [2.135, 2.61, 0.114], [8.636, 6.044, 0.941], [9.372, 8.003, 3.095], [1.914, 3.295, 6.908], [6.872, 7.783, 4.588], [0.479, 5.03, 3.903], [6.76, 5.241, 10.637], [6.347, 5.438, 5.737], [8.376, 2.827, 1.111], [0.556, 10.737, 7.642], [3.178, 10.678, 7.198], [7.854, 0.804, 5.207], [3.225, 4.49, 1.985], [9.93, 8.843, 5.44], [9.274, 8.83, 0.537], [8.388, 5.603, 4.086], [6.122, 2.835, 6.335], [6.333, 10.577, 4.138], [11.153, 6.493, 5.811], [4.459, 8.526, 2.082], [1.085, 0.402, 1.248], [8.83, 3.513, 5.768], [7.243, 0.67, 2.585], [8.526, 1.477, 10.455]], "Si": [[9.865, 9.331, 3.899], [5.357, 4.164, 5.783], [2.581, 4.752, 6.958], [9.381, 8.097, 9.175], [1.728, 10.973, 6.543], [10.705, 8.778, 11.551], [0.918, 2.113, 6.474], [5.468, 7.321, 1.687], [9.984, 7.488, 6.322], [8.572, 0.744, 9.013], [7.495, 6.41, 5.186], [0.747, 6.247, 4.933], [7.607, 11.575, 3.936], [8.747, 4.03, 4.226], [1.077, 9.23, 3.979], [5.225, 5.736, 10.769], [4.085, 9.349, 7.342], [11.671, 3.518, 3.8]]}}, "structure_relaxed_by_dft": {"cubic_cell_side_angstrom": 11.718, "positions_angstrom": {"Ge": [[6.935, 9.878, 8.234], [3.041, 6.875, 8.962], [2.808, 4.172, 0.299], [6.266, 9.26, 5.248], [2.893, 8.971, 1.532], [7.1, 2.365, 2.178], [8.439, 5.545, 10.971], [0.714, 2.046, 0.982], [11.641, 0.188, 8.685], [1.271, 6.848, 11.604], [9.326, 2.61, 11.419], [7.741, 2.215, 6.23], [8.552, 7.63, 1.613], [1.228, 10.967, 11.665], [4.785, 4.35, 2.685]], "O": [[4.619, 3.873, 4.342], [11.306, 7.259, 0.003], [1.681, 0.759, 6.011], [7.294, 11.414, 8.941], [8.342, 1.812, 7.799], [1.453, 9.877, 5.365], [6.884, 8.039, 1.708], [0.03, 1.718, 7.796], [10.054, 3.623, 3.416], [5.234, 9.554, 8.417], [0.062, 2.66, 5.169], [7.411, 3.242, 3.647], [0.91, 0.085, 10.148], [11.348, 9.704, 3.443], [2.268, 5.417, 8.404], [10.943, 2.087, 0.06], [9.402, 4.145, 10.616], [0.644, 2.772, 2.551], [5.519, 5.952, 2.651], [9.158, 6.67, 9.889], [1.116, 7.593, 4.13], [4.673, 8.963, 5.854], [5.047, 6.787, 0.216], [10.241, 7.876, 7.817], [7.876, 8.667, 9.016], [8.881, 10.587, 3.69], [4.221, 4.448, 11.021], [11.716, 9.823, 0.377], [5.546, 3.049, 1.741], [10.358, 9.056, 9.986], [2.038, 7.574, 10.206], [3.103, 8.084, 7.728], [9.939, 11.647, 8.883], [4.157, 4.552, 6.809], [7.335, 9.807, 6.533], [1.405, 5.124, 11.573], [2.172, 9.741, 2.9], [8.502, 6.772, 6.333], [2.753, 10.08, 0.153], [2.096, 7.435, 1.293], [4.693, 6.479, 9.395], [1.988, 5.76, 5.837], [2.132, 2.584, 0.092], [8.637, 6.008, 0.945], [9.376, 7.959, 3.103], [1.894, 3.289, 6.885], [6.837, 7.77, 4.549], [0.486, 5.007, 3.89], [6.75, 5.239, 10.595], [6.323, 5.428, 5.717], [8.319, 2.886, 1.082], [0.545, 10.685, 7.623], [3.169, 10.662, 7.19], [7.852, 0.813, 5.182], [3.199, 4.492, 1.977], [9.92, 8.841, 5.434], [9.247, 8.822, 0.556], [8.356, 5.602, 4.048], [6.104, 2.828, 6.318], [6.295, 10.576, 4.118], [11.114, 6.47, 5.777], [4.461, 8.487, 2.107], [1.104, 0.382, 1.26], [8.803, 3.526, 5.742], [7.256, 0.675, 2.552], [8.489, 1.46, 10.433]], "Si": [[9.85, 9.307, 3.887], [5.329, 4.157, 5.78], [2.563, 4.742, 6.956], [9.374, 8.078, 9.147], [1.718, 10.937, 6.527], [10.675, 8.754, 11.531], [0.893, 2.109, 6.458], [5.465, 7.284, 1.697], [9.963, 7.476, 6.3], [8.534, 0.737, 8.988], [7.465, 6.403, 5.155], [0.752, 6.23, 4.911], [7.587, 11.549, 3.913], [8.715, 4.029, 4.194], [1.086, 9.208, 3.958], [5.211, 5.718, 10.732], [4.056, 9.319, 7.319], [11.63, 3.502, 3.782]]}}, "run_times": ["melt and quench on the learned potential PET-MAD-S 1.6 (with VASP's single points, to correct its pressure), 6 runs (99 to 102 atoms): 4,145 to 9,269 s each on 4 vCPUs (AMD EPYC, Intel Xeon).", "r²SCAN+rVV10 relaxation in VASP, 6 runs (99 to 102 atoms): 700 to 1,730 s each on 16 vCPUs (AMD EPYC, Intel Xeon).", "r²SCAN response to a field in VASP, 4 runs (99 to 102 atoms): 1,084 to 2,970 s each on 16 vCPUs (AMD EPYC, Intel Xeon).", "r²SCAN+rVV10 force constants in VASP, 4 runs (99 to 102 atoms): 1,017 to 1,683 s each on 16 vCPUs (AMD EPYC, Intel Xeon).", "r²SCAN+rVV10 elastic constants in VASP, 6 runs (99 to 102 atoms): 1,732 to 3,331 s each on 16 vCPUs (AMD EPYC, Intel Xeon).", "HSE06 levels in VASP, 4 runs (99 to 102 atoms): 198 to 269 s each on 16 vCPUs (AMD EPYC, Intel Xeon).", "r²SCAN optical spectrum in VASP, 4 runs (99 to 102 atoms): 533 to 1,313 s each on 16 vCPUs (AMD EPYC, Intel Xeon).", "r²SCAN response to a field in VASP (again, by damped steps, as the Born charges had missed their sum rule), 2 runs (99 atoms): 1,454 to 3,279 s each on 16 vCPUs (AMD EPYC, Intel Xeon)."]}